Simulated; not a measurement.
{"formula": "DyH3", "space_group": "P-3c1", "property": "optical response and colour of a metal", "method": {"name": "r²SCAN", "program": "our DFT code", "known_error": "In our tests on 21 metals, its reflectance near 633 nm missed the measured one by 4 percentage points in the median, but by 19 to 28 in copper, TiN and AuAl₂, and in an earlier test by 38 in VN."}, "notes": ["The spectrum is that of independent particles, without local fields or spin–orbit coupling. The free electrons' damping isn't calculated, but taken as 0.1 eV. The transitions between bands are smeared by 0.1 eV, and their lifetimes, which would smooth peaks and dips, are left out.", "A reflectance is a flat surface's at normal incidence, and the colour is that of its mirror reflection in daylight. They and ε are means over polarisations. The film is free-standing and has that mean ε, and the sunlight is AM1.5G. The sphere is far smaller than the wavelength, and a value for a range is a mean over photon energy.", "The 4f electrons of Dy are held in the core, so every transition from or to them is missing.", "The remaining notes are on the crystal's structure and ground state.", "Dy is calculated as trivalent, with its 4f electrons held in the core, so their moment and levels are left out. Its PAW file is pslibrary's, regenerated with an added f projector that was set by agreement with VASP."], "caution": "Some of these results are doubtful; see the notes after them.", "structure": {"cell": {"a": 6.312, "c": 6.585}, "sites": [["Dy", "6f", 0.3373, 0, 0.25], ["H", "2a", 0, 0, 0.25], ["H", "4d", "1/3", "2/3", 0.1873], ["H", "12g", 0.0313, 0.3523, 0.9089]], "relaxed_in": "r²SCAN", "starting_structure": "a calculated one from the Materials Project"}, "values": {"unscreened_plasma_energy_of_free_electrons_eV": null, "polarisation_of_plasmon_and_onset": "none, as they are those of the mean ε", "lowest_plasmon_eV": null, "interband_onset_eV": 2.07, "reflectance_percent": {"450 nm": 29, "550 nm": 26, "633 nm": 25, "650 nm": 24}, "permittivity_at_633_nm": {"ε1": 9.0, "ε2": 0.4}, "interband_ε2": {"0.5 eV": 0.0, "0.75 eV": 0.0, "1 eV": 0.0, "1.25 eV": 0.0, "1.5 eV": 0.01, "2 eV": 0.64, "3 eV": 7.4, "5 eV": 6.3}, "colour_CIELAB": {"L*": 58, "a*": 1, "b*": -5, "C*": 5}, "sunlight_absorbed_by_an_opaque_piece_percent": 76, "daylight_through_a_10_nm_film_percent": 74, "width_of_hyperbolic_range_eV": 0.0, "absorption_of_a_small_sphere_in_water_um2_per_um3": {"400 to 700 nm": 3.8, "700 to 1350 nm": 0.01}, "mean_interband_ε2_from_800_to_2500_nm": 0.0}, "ground_state": {"method": "r²SCAN", "program": "our DFT code", "energy_above_hull_meV_per_atom": 0, "magnetic_order_without_4f_moments": "none"}, "notes_on_the_results": {"notes": ["In this method it is a semimetal, whose few free carriers depend on how the Fermi level is smeared. Their plasma energy comes out about 0.2 eV, which is too rough to count as a value, and the plasmon gets none either.", "Up to 8 eV, the mean ε₂ of the transitions between bands has local peaks of 7.4 at 3.0 eV and 7.3 at 4.4 eV. It first reaches 1 at 2.07 eV.", "At 633 nm, depending on the polarisation, it reflects 24% across c and 27% along c, a contrast of 3 points.", "The absorption of a small sphere of it in water has no strong, clear peak between 0.5 and 5 eV, but rises to 40 μm² per μm³ by 5 eV. The sphere's plasmon needs ε₁ near −3.5 and a small ε₂.", "The remaining notes are on the crystal's structure and ground state.", "The ground state's bands, in r²SCAN, touch or overlap only slightly, and that functional can close a real gap."]}, "run_times": {"this_property": ["Our DFT code, r²SCAN single point with independent-particle optics (24 atoms, 336 k-points, 108 empty bands): 5.2 min on 16 vCPUs (AMD EPYC)."]}}